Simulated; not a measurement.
{"formula": "LaMnAl11", "space_group": "C2/m", "property": "magnetic ground state among collinear orders", "method": {"name": "r²SCAN", "program": "dft", "known_error": "On metals of V to Ni other than oxides and halides in our tests, it told rightly whether a magnet has a net moment or is an antiferromagnet in 82 of 96, made strong magnets' net moments 14% too large on average, and gave moments to 13 of 22 that have no magnetic order. Its competing phases and elements may have used one too. Put on one zero, their energies agreed within 0.13 meV per atom in nine of ten, but about one magnetic run in fifty ended in another state."}, "notes": ["The moments are spins alone, and a site's is that within a sphere whose radius is about 0.4 of its atom's shortest bond.", "A label such as Al1 counts that element's sites, in the structure's order.", "Plain r²SCAN's moments in the antiferromagnetic metals that we tested were about right where the measured ones are large, but 1 to 2 μB too high where those are about 2 μB or less. Plain r²SCAN also gives moments, small or large, to many metals that have no magnetic order."], "caution": "Some of these results are doubtful; see the notes after them.", "structure": {"cell": {"a": 5.222, "b": 12.814, "c": 7.14, "beta": 110.58}, "sites": [["La", "2a", 0, 0, 0], ["Mn", "2d", 0, 0.5, 0.5], ["Al", "2c", 0, 0, 0.5], ["Al", "4e", 0.25, 0.25, 0], ["Al", "8j", 0.1091, 0.3897, 0.2311], ["Al", "8j", 0.1916, 0.1741, 0.361]], "relaxed_in": "r²SCAN", "starting_structure": "a calculated one from the Alexandria database"}, "values": {"magnetic_order": "antiferromagnetic", "kind_of_order_is_decided_in_this_method": true, "net_moment_μB_per_formula_unit": 0.0, "site_moments_μB": {"Mn": [2.76, -2.76], "Al1": [0.04, -0.04]}, "list_of_orders": [{"order": "the ground state's order (spins opposed in none of the Mn–Mn pairs at 5.21 Å, all at 6.91 Å and all at 7.15 Å)", "energy_meV_per_magnetic_atom": -29}, {"order": "spins opposed in none of the Mn–Mn pairs at 5.21 Å, all at 6.91 Å and none at 7.15 Å", "energy_meV_per_magnetic_atom": -13.8}, {"order": "parallel spins", "energy_meV_per_magnetic_atom": 0}, {"order": "spins opposed in all of the Mn–Mn pairs at 5.21 Å, half at 6.91 Å and all at 7.15 Å", "energy_meV_per_magnetic_atom": 8.9}]}, "ground_state": {"method": "r²SCAN", "program": "dft", "energy_above_hull_meV_per_atom": 16}, "notes_on_the_results": {"notes": ["By their coarse meshes of k-points, the list's energies can be several meV off.", "Spins are parallel out to 5.22 Å, and opposed in all of the Mn–Mn pairs at 6.92 Å and in all at 7.14 Å.", "This is the lowest state found from seven collinear starts. The list's distances and energies, per Mn, are from rougher runs with fewer k-points, on the structure relaxed from parallel spins. With the two compared states relaxed and with the full k-points, this state lies 43 meV per Mn below parallel spins. The list leaves out further states, from +17.4 up."]}}